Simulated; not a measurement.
{"formula": "Al2SnTe", "space_group": "I-42d", "property": "piezoelectric response", "method": {"name": "r²SCAN+rVV10, from the Berry phases and stresses of strained cells, the Born charges and the vibrations at Γ, at 0 K, with the response to a field in r²SCAN", "program": "dft", "known_error": "In our tests of r²SCAN on three crystals like wurtzite, d₃₃ was 2 to 20% from the measured one, and a soft crystal's coefficients, or those whose electrons' and atoms' parts largely cancel, can be much further off."}, "notes": ["The coefficients are the independent ones of one domain, in Voigt's notation, with x along a and y in the plane of a and b. e is for a held strain, and d for a free crystal.", "The values leave out spin–orbit coupling.", "The remaining notes are on the crystal's structure and ground state.", "The gap in r²SCAN+rVV10 is typically 20 to 30% too narrow, by our tests.", "With spin–orbit coupling a gap in r²SCAN+rVV10 is usually too narrow, so it needn't be nearer the real one than the gap without."], "caution": "Some of these results are doubtful; see the notes after them.", "structure": {"cell": {"a": 6.21, "c": 12.451}, "sites": [["Al", "8d", 0.2336, 0.25, 0.125], ["Sn", "4a", 0, 0, 0], ["Te", "4b", 0, 0, 0.5]], "relaxed_in": "r²SCAN+rVV10", "starting_structure": "a calculated one from the Alexandria database"}, "values": {"largest_longitudinal_e_C_per_m2": 0.23, "largest_longitudinal_d_pC_per_N": 3.4, "largest_shear_d_pC_per_N": 6.3, "size_of_hydrostatic_d_pC_per_N": 0.0, "largest_longitudinal_g_mV_m_per_N": 28.7, "largest_thickness_coupling_k2_percent": 0.5, "largest_shear_thickness_coupling_k2_percent": 1.1, "largest_clamped_film_e31f_C_per_m2": 0.21, "largest_harvesting_figure_GPa": 0.4, "e_C_per_m2": {"e14": 0.21, "e36": 0.18}, "d_pC_per_N": {"d14": 6.3, "d36": 5.2}, "elastic_constants_GPa": {"C11": 71.6, "C12": 37.8, "C13": 35.9, "C33": 73.2, "C44": 33.1, "C66": 35.1}}, "ground_state": {"method": "r²SCAN+rVV10", "program": "dft", "energy_above_hull_meV_per_atom": 82, "magnetic_order": "none"}, "notes_on_the_results": {"notes": ["The longitudinal e is largest in size along (x, y, z) = (0.58, 0.58, 0.58), at +0.23 C/m². Of that, +0.73 comes from the electrons with the atoms held, and −0.50 from the atoms' shifts.", "A plate's most nearly longitudinal thickness vibration has a coupling k² of up to 0.5%, with the plate's normal along (x, y, z) = (0.58, 0.58, 0.58). Along it, the static permittivity with the cell held is 13.4, and the stiffness against stretching is 93 GPa. A shear thickness vibration's k² is up to 1.1%, with the normal along the lattice's [110]. Its motion is along (x, y, z) = (0.00, 0.00, 1.00), with an e of 0.21 C/m² in size and a stiffness at zero field of 33.1 GPa. The static permittivity along that normal is 13.3.", "In a film that its substrate holds in the plane, the transverse coefficient e₃₁,f, which is the charge on its faces for a stretch in the plane, is up to 0.21 C/m² in size, with the film's normal along a. With that normal, e₃₁,f is −0.21 C/m² for a stretch along (x, y, z) = (0.00, 0.71, −0.71), against +0.21 for one across that. Of the −0.21, −0.64 comes from the electrons with the atoms held, and +0.43 from the atoms' shifts, to which the vibration at 279 cm⁻¹ (80% Al and 15% Sn, by kinetic energy) gives +0.23. The harvesting figure e₃₁,f²/ε is up to 0.4 GPa, with the normal along a, where the film's relative permittivity is 13.3.", "In size, the largest longitudinal d is 3.4 pC/N, along (x, y, z) = (0.58, 0.58, 0.58). The largest voltage coefficient g of a plate with electrodes on its faces, which is d over the free crystal's permittivity, both along its normal, is 28.7 mV m/N, along (x, y, z) = (0.58, 0.58, 0.57). The largest shear coefficient of any cut is 6.3 pC/N in size, with the field along a, and the shear in the plane normal to the field. The crystal isn't polar, so an equal pressure on all sides gives no polarisation.", "The electrons' and the atoms' parts largely cancel, so e and the figures that follow from it are rough."]}, "run_times": {"this_property": ["r²SCAN+rVV10 finite-difference Γ-point phonons with their ground state (8 atoms, 5×5×5 k-mesh): 61 s on 16 vCPUs (AMD EPYC).", "r²SCAN DFPT permittivity and Born charges with their ground state (8 atoms, 5×5×5 k-mesh, 9×9×9 k-mesh for the density and further k-points of its own for the field's response): 3.1 min on 4 vCPUs (Intel Xeon Platinum 8259CL).", "r²SCAN+rVV10 single point with Berry-phase polarisation, 3 runs (8 atoms, 6×6×6 k-mesh): 58 to 68 s each on 4 vCPUs (AMD EPYC), summing to 3.2 min.", "r²SCAN+rVV10 single point with Berry-phase polarisation, 2 runs (8 atoms, 6×6×6 k-mesh): 32 to 34 s each on 16 vCPUs (AMD EPYC).", "Together these used 59 vCPU-minutes."]}}